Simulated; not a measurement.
{"formula": "MnPO4", "space_group": "C2/c", "property": "magnetocrystalline anisotropy and orbital moments", "method": {"name": "r²SCAN with spin–orbit coupling, in the projected form, by second variation, without the spins' canting", "program": "dft", "known_error": "Our tests hardly cover such a crystal, and so don't give its error. r²SCAN has no unique form for spins that can tilt. On 60 random magnets with small cells, in the DFT code but with older PAW data and coarser k-meshes, the spin–orbit part in its multicollinear form, which we trust less, differed from the projected form's by a median of 21%, and had the other sign for 6."}, "notes": ["The anisotropy field is 2K/M, the magnetic hardness is √(K/μ₀M²), and the bound on the energy product is for a coercivity as large as that field.", "None of the insulators with first-row d³ or high-spin d⁵ ions that we set against measurement had a measured anisotropy over 0.3 meV per magnetic atom. Where the calculated one was larger, PBE and r²SCAN have differed by as much as a factor of two or three.", "The anisotropy is for 0 K, and includes the dipolar energy. We haven't tested the orbital moments against measurements.", "An element's sites are numbered as they come in the structure.", "The remaining notes are on the crystal's structure and ground state.", "In our tests on oxides, the gap in r²SCAN with a U missed measured ones by 0.5 eV on average, and was about as often too wide as too narrow.", "r²SCAN+U can choose the wrong magnetic order, or give one to a crystal that really has none."], "caution": "Some of these results are doubtful; see the notes after them.", "values": {"anisotropy_constant_MJ_per_m3": 1.37, "anisotropy_energy_meV_per_magnetic_atom": 0.56, "easy_axis": "[1 0 −0.81]", "hard_axis": "b", "direction_is_clear_of_the_known_error": null, "anisotropy_field_T": 4.9, "magnetic_hardness_parameter": 1.86, "bound_on_the_energy_product_kJ_per_m3": 99, "spin_magnetisation_T": 0.7, "orbital_moments_μB": {"spins along [1 0 −0.81]": {"Mn": -0.023}, "spins along [1 0 0.81]": {"Mn": -0.005}}}, "structure": {"cell": {"a": 5.284, "b": 7.711, "c": 6.525, "beta": 95.71}, "sites": [["Mn", "4a", 0, 0, 0], ["P", "4e", 0, 0.3463, 0.25], ["O", "8f", 0.0032, 0.2389, 0.0546], ["O", "8f", 0.2401, 0.4643, 0.2676]], "relaxed_in": "r²SCAN+U (U = 1.7 eV on Mn)", "starting_structure": "a calculated one from the Alexandria database"}, "ground_state": {"method": "r²SCAN+U", "program": "dft", "energy_above_hull_meV_per_atom": 0, "magnetic_order": "ferromagnetic"}, "notes_on_the_results": {"notes": ["These values may be far off, even in sign, since it is an insulator whose Mn has 4 of one spin's d orbitals, and none of the other's, over 80% full.", "Spin–orbit coupling is added to the collinear state by second variation. In r²SCAN the spin moments within atomic spheres are Mn 3.27, O2 0.03 μB. This calculation leaves out the U, so its moments and gap differ from the ground state's. Without spin–orbit coupling, and on a rough k-mesh, the gap is about 1.1 eV.", "The easiest direction comes out as [1 0 −0.81]. Spins along [1 0 0.81] cost 0.56 meV per magnetic atom more, and along b, the hardest, 0.71. The barrier between the first two is K = 1.37 MJ/m³.", "In meV per magnetic atom, the energy along [1 0 0.81] less that along [1 0 −0.81] is made of +0.57 from spin–orbit coupling in second variation and +0.00 from the dipolar fields between the atoms (without a sample's shape). Half the change in each element's spin–orbit energy is Mn +0.59, P +0.00, O −0.02. That splits what two elements cause together equally between them, and would add up to the first part if second order were exact.", "Orbital moments are means over a site's atoms, projected on orthogonalised (Löwdin) atomic orbitals, in second variation, and positive where parallel to the atom's spin.", "The dipolar part is summed over the spin density of the run without spin–orbit coupling. It leaves out each atom's field on itself, taking an atom to be all the points that lie nearest to it. With touching spheres as the atoms, it would be +0.02 meV per magnetic atom, in place of +0.00.", "In its projected form, r²SCAN sees the spin density only along the direction that is being tested, so a tilt of the spins away from that direction has no exchange field. Symmetry lets the spins cant when they lie along some of these directions. The projected form leaves out the energy of that canting, which can exceed the whole anisotropy, and reverse its sign. Second variation in the multicollinear form, which includes canting but can also give an ion a false anisotropy, above all one of spin ½, would make the whole energy along [1 0 0.81] less that along [1 0 −0.81] +0.55 meV per magnetic atom, in place of +0.56.", "The finest k-mesh has 600 points, with a smearing of 0.05 eV. The directions are compared by their free energies at that smearing. The PAW data and the cutoff, of 594 eV, are the defaults of the DFT code.", "The remaining notes are on the crystal's structure and ground state.", "The gap depends on the magnetic order: on the k-points of the final runs in r²SCAN+U, an order with opposed spins at +5.0 meV per Mn has a gap about 0.4 eV wider than the given order's."]}, "run_times": {"this_property": ["r²SCAN single point (12 atoms, 75 k-points, spin-polarised): 13 s on 4 vCPUs (Intel Xeon).", "NumPy and SciPy, dipolar sum over the spin density: 7 s on 4 vCPUs (Intel Xeon).", "r²SCAN single point with force-theorem magnetic anisotropy, continued from the converged state, 2 runs (12 atoms, 75 k-points, 600-point k-mesh for the non-self-consistent bands, spin-polarised): 1.7 min each on 4 vCPUs (Intel Xeon).", "Together these used 15 vCPU-minutes."]}}